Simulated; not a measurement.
{"formula": "NiWO4", "space_group": "P2/c", "property": "relaxed structure and ground state", "method": {"name": "PBE+U (U = 6.2 eV on Ni and 6.2 eV on W)", "program": "dft", "in_general": "The crystal is relaxed with density functional theory in a plane-wave PAW code, using PBE+U, with spin. That is PBE, a GGA functional, with Dudarev's U of 2.4 eV on V, 2.8 eV on Cr, 3.9 eV on Mn, 3.5 eV on Fe, 3.32 eV on Co, 6.2 eV on Ni, 4.38 eV on Mo and 6.2 eV on W. DFT starts from a learned potential's guess (PET-MAD or PET-OMat) where that lies near the starting structure, and from the starting structure too where the guess goes far. A few collinear magnetic orders are tried wherever a moment survives, and the relaxation keeps the starting symmetry unless such an order, or an order of the orbitals, lowers it. All this is at 0 K, for perfectly ordered crystals, without zero-point energy, spin–orbit coupling or long-range dispersion forces. Each U acts on the metal's d orbitals, made orthogonal to its neighbours' orbitals. The values are those that Wang et al. use (2021, Sci. Rep. 11, 15496), but we refitted V's, Cr's and Fe's to measured enthalpies, since theirs act on other orbitals and are too strong on these. With a U the d electrons can settle in several states, so the DFT code searches for the lowest within the cell. Where its orbitals have less symmetry than the crystal, the atoms are free to follow.", "caveats": ["The reference energies of O₂, F₂, Cl₂ and each metal with a U, and most values of U, were fitted to measured formation enthalpies, which may have included this crystal's."]}, "values": {"volume_Å3_per_atom": 11.19, "density_g_per_cm3": 7.58, "formation_energy_eV_per_atom": -1.91, "band_gap_eV": 3.16, "least_direct_gap_eV": 3.25, "magnetic_order": "antiferromagnetic", "net_spin_moment_μB_per_formula_unit": 0.0, "largest_atomic_spin_moment_μB": 1.73}, "structure": {"cell": {"a": 4.685, "b": 5.751, "c": 4.985, "beta": 90.28}, "sites": [["Ni", "2e", 0, 0.1591, 0.25], ["W", "2f", 0.5, 0.678, 0.25], ["O", "4g", 0.243, 0.1251, 0.5988], ["O", "4g", 0.2841, 0.3923, 0.0669]], "relaxed_in": "PBE+U (U = 6.2 eV on Ni and 6.2 eV on W)", "starting_structure": "a measured one from the Crystallography Open Database", "before_relaxation": {"space_group": "P2/c", "cell": {"a": 4.599, "b": 5.661, "c": 4.907, "beta": 90.03}, "sites": [["Ni", "2e", 0, 0.1616, 0.25], ["W", "2f", 0.5, 0.6786, 0.25], ["O", "4g", 0.2356, 0.1228, 0.6047], ["O", "4g", 0.2759, 0.3895, 0.0796]]}}, "measured": ["Measured at an unlisted temperature: a = 4.599 Å, b = 5.661 Å, c = 4.907 Å and β = 90.03° (Weitzel, Zeitschrift für Kristallographie 144, 238, 1976; COD 8103678). The relaxed volume is 5.1% larger. In the measured cell, the relaxed fractional coordinates put every atom within 0.08 Å of its measured place."], "notes_on_the_results": {"notes": ["Relaxed NiWO₄: space group P2/c, 12 atoms in the primitive cell, 11.19 Å³ per atom, 7.58 g/cm³", "Neighbours: Ni has 6 O (2 at 2.08, 2 at 2.10 and 2 at 2.13 Å) [NiO₆ octahedron, angles 80 to 101°]. W has 6 O (2 at 1.81, 2 at 1.92 and 2 at 2.13 Å) [WO₆ octahedron, uneven bonds, angles 75 to 103°]. O1 has 1 W at 1.81 Å and 2 Ni at 2.08 and 2.13 Å. O2 has 2 W at 1.92 and 2.13 Å and 1 Ni at 2.10 Å. The shortest Ni–Ni distance is 3.09 Å, W–W 3.23 Å and Ni–W 3.54 Å.", "Formation energy: −1.910 eV per atom, from Ni's fitted energy, W's fitted energy and O₂'s fitted energy.", "Magnetism: antiferromagnetic, with no net moment. Spins are parallel out to 4.65 Å, and opposed in all of the Ni–Ni pairs at 4.68 Å and in none at 4.99 Å. The spins form alternating (100) layers, 4.7 Å apart. The moments within atomic spheres, whose radii are about 0.4 of each atom's shortest bond and so grow with it, are Ni ±1.73, O1 ±0.03 μB.", "This is the lowest state found from 13 collinear starts. On the structure relaxed from parallel spins, rougher runs with fewer k-points give the states these energies in meV per Ni, by the share of Ni–Ni pairs that are opposed: this order (none at 3.09 Å, none at 4.65 Å and all at 4.68 Å), −4.1; none at 3.09 Å, all at 4.65 Å and none at 4.68 Å, −3.0; half at 3.09 Å, half at 4.65 Å and all at 4.68 Å, −1.7; half at 3.09 Å, half at 4.65 Å and none at 4.68 Å, −1.4; all at 3.09 Å, all at 4.65 Å and none at 4.68 Å, −0.7; parallel, 0. With the full k-points, and relaxed only where that promised a gain, this state lies 4.1 meV per Ni below parallel spins. This order promised next to none, so its structure is the one to which the parallel start relaxed. The list leaves out further states, from −1.3 up.", "Occupations of the d shells' natural orbitals, out of 1 for each spin, with U = 6.2 eV on Ni and 6.2 eV on W: Ni, majority 1.00 × 3, 0.99 × 2 and minority 1.00 × 3, 0.12, 0.11; W, 0.39 × 2, 0.35, 0.33, 0.31 in both spins.", "Band gap (PBE+U): 3.16 eV, indirect. The least direct gap is 3.25 eV. That is in the zone of the magnetic cell, which is twice as large as the crystal's primitive cell and folds its bands."]}, "run_times": {"this_calculation": ["PBE+U single point, 20 runs: from 6 s (12 atoms, 48 k-points, light settings) to 2.7 min (12 atoms, 300 k-points, spin-polarised) on 4 vCPUs, summing to 7.4 min.", "PBE+U single point (24 atoms, 150 k-points, spin-polarised): 51 s on 16 vCPUs (Intel Xeon).", "PBE+U relaxation (12 atoms, 72 k-points, spin-polarised, 10 steps): 70 s on 4 vCPUs (Intel Xeon).", "PBE+U single point with band energies, 3 runs (24 atoms, 150 k-points, spin-polarised): from 29 s (bands at 10 k-points) to 45 s (bands at 30 k-points) on 16 vCPUs, summing to 1.8 min.", "Together these used 77 vCPU-minutes."]}}